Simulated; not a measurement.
{"material": "R-3m CuInO₂(11-20) on Pnma GeSe(100)", "family": "junctions of semiconductors and insulators", "design": {"substrate": "GeSe", "film": "CuInO2", "fit": 1}, "method": "One abrupt interface between two stoichiometric slabs in vacuum, at 0 K, with the film strained to the substrate. Indices are on the axes of each space group's standard setting. Each crystal was relaxed beforehand in r²SCAN+rVV10 in VASP. The learned potential PET-MAD ranked its faces and endings, and with D3 chose the arrangement, and but for magnetic metals and some other magnets set the film's thinning and inner displacements and each slab's far face, which DFT holds as they are. r²SCAN+rVV10 in our DFT code (PAW, 480 eV, dipole correction) relaxed up to 6 Å on each side of the interface, and the same atoms of each slab alone, for up to three pairs of endings. The values are those of the pair with the highest work of separation less the cost of its two cuts, which is the potential's less what the bare slabs gain in DFT. Band edges are those of the unstrained bulk crystals in HSE06, plus any spin–orbit shift from r²SCAN in VASP, lined up by the atoms' potentials in each slab's middle, and followed to the interface along any field there.", "check_against_measurements": {"summary": "The valence offsets were compared with published measurements on 103 pairs, whatever face was measured, and the conduction offsets on 40, many of them derived from measured gaps. They were 0.91 and 0.93 eV off (root mean square). Half of the valence offsets were within 0.38 eV, but 19 missed by over 1 eV, and the worst by 3.9 eV. Sorted afterwards, those with a face that is said to be made neutral by a partly filled plane, or with a warning of a field, did no better than predicting no change, and those with a gap of over 6 eV were about 1.2 eV off. The work and the dipole are unchecked. About a fifth of the library was added after this comparison: most of its magnets, ordered alloys and semimetals, every crystal of over 24 atoms, and those with Pr, Nd or a noble gas.", "properties": {"valence offset": {"bar": "missed, with a mean error in a change of 0.92 eV, against a bar of 0.35 and 1.76 for predicting no change", "least_change_taken_as_resolved": "0.95 eV"}, "conduction offset": {"bar": "missed, with a mean error in a change of 0.70 eV, against a bar of 0.35 and 1.42 for predicting no change", "least_change_taken_as_resolved": "0.95 eV"}}}, "known_limit": "Our DFT code often warns that a k-mesh, which is shifted off Γ, lacks the crystal's symmetry. For 107 bulk crystals with that warning, the HSE06 gaps were within 0.1 eV of VASP's. Its effect on the slabs is untested.", "warnings": ["Nothing tests how far the two crystals would react in time, or whether this interface could be grown. Other faces, endings or oxygen contents can give very different values."], "caution": "Some of these results are doubtful; see the notes after them.", "substrate": {"formula": "GeSe", "space_group": "Pnma", "lattice_lengths_A": [10.904, 3.785, 4.571], "face": "(100)", "cells_in_the_ending": 1, "outer_planes_before_relaxing": "GeSe, GeSe at 2.6 Å", "on_the_relaxed_bare_face": "each element's outermost atom lies at a depth of 0.0 Å for Ge and 0.2 Å for Se", "hse06_gap_eV": 1.33, "r2scan_rvv10_gap_without_spin_orbit_coupling_eV": 1.04, "spin_orbit_coupling_included": true, "bare_ionisation_energy_eV": 4.97, "bare_electron_affinity_eV": 3.63}, "film": {"formula": "CuInO2", "space_group": "R-3m", "lattice_lengths_A": [3.299, 3.299, 17.358], "face": "(11-20)", "cells_in_the_ending": 1, "outer_planes_before_relaxing": "CuInO₂, CuInO₂ at 1.6 Å", "on_the_relaxed_bare_face": "each element's outermost atom lies at a depth of 0.0 Å for O, 0.1 Å for In and 0.1 Å for Cu", "note": "The lattice lengths are the unstrained crystal's, and the bare levels the strained film's.", "hse06_gap_eV": 1.69, "r2scan_rvv10_gap_without_spin_orbit_coupling_eV": 0.66, "spin_orbit_coupling_included": true, "bare_ionisation_energy_eV": 5.27, "bare_electron_affinity_eV": 3.58}, "fit": "2 cells of CuInO₂(11-20) on 4 of GeSe(100), with [1-100] along [011], in 69.2 Å² and 192 atoms; the film is strained by +4.2% and +0.5% in the plane and −1.8% along its normal", "values": {"valence_offset_eV": -0.74, "conduction_offset_eV": -0.38, "work_of_separation_J_per_m2": 0.81, "shortest_distance_across_A": 2.04, "interface_dipole_eV": -0.44, "alignment": "staggered (type II), with the lower conduction edge in CuInO₂ and the higher valence edge in GeSe"}, "standard_errors": {}, "definitions": {"valence_offset_eV": "The film's valence edge less the substrate's.", "conduction_offset_eV": "The film's conduction edge less the substrate's.", "work_of_separation_J_per_m2": "The energy to part the interface into two relaxed slabs, with the film still strained.", "shortest_distance_across_A": "The shortest distance between an atom of the substrate and one of the film.", "interface_dipole_eV": "How far joining raises the film's levels against the substrate's, from where a common vacuum level puts them."}, "search": ["the learned potential PET-MAD, with D3's dispersion, relaxed 32 placings, and has a work of separation of 0.79 J/m² for this one", "GeSe ends, before relaxing and in one cell of its face, in GeSe, GeSe at 2.6 Å", "CuInO₂ ends, before relaxing and in one cell of its face, in CuInO₂, CuInO₂ at 1.6 Å"], "other_endings": [], "bonding": "shortest distance across 2.04 Å (O–Ge, the film's atom first); contacts within 1.17 times their covalent radii and 0.7 Å of both atoms' shortest: O–Ge 2.9 per nm² at 2.04–2.10 Å, In–Se 1.4 per nm² at 2.58 Å, Cu–Ge 1.4 per nm² at 2.63 Å, In–Ge 1.4 per nm² at 2.67 Å, Cu–Se 1.4 per nm² at 2.93 Å", "structure": {"cell_A": [[3.785, 4.571, 0.0], [-7.571, 9.142, 0.0], [0.0, 0.0, 61.44]], "symbols": "Ge Se Se Ge Ge Se Se Ge Ge Se Se Ge Ge Se Se Ge Ge Se Se Ge Ge Se Se Ge Ge Se Se Ge Ge Se Se Ge Ge Se Se Ge Ge Se Se Ge Ge Se Se Ge Ge Se Se Ge Ge Se Se Ge Ge Se Se Ge Ge Se Se Ge Ge Se Se Ge Ge Se Se Ge Ge Se Se Ge Ge Se Se Ge Ge Se Se Ge Cu In O O Cu In O O Cu In O O Cu In O O Cu In O O Cu In O O Cu In O O Cu In O O Cu In O O Cu In O O Cu In O O Cu In O O Cu In O O Cu In O O Cu In O O Cu In O O Cu In O O Cu In O O Cu In O O Cu In O O Cu In O O Cu In O O Cu In O O Cu In O O Cu In O O Cu In O O Cu In O O Cu In O O", "substrate_atoms": 80, "positions_from_the_learned_potential_A": [[-0.95, 7.39, 6.75], [-2.84, 9.11, 6.96], [-0.95, 6.83, 9.23], [-2.84, 5.12, 9.44], [-0.95, 8.61, 12.27], [-2.84, 6.91, 12.54], [-0.95, 4.62, 14.77], [-2.84, 6.33, 15.03], [-0.95, 7.39, 17.72], [-2.84, 9.09, 17.99], [-0.95, 6.81, 20.22], [-2.84, 5.1, 20.49], [-0.95, 8.61, 23.17], [-2.84, 6.91, 23.44], [-0.95, 4.62, 25.67], [-2.84, 6.33, 25.94], [-0.77, 7.39, 28.96], [-2.78, 9.13, 28.97], [-0.89, 6.99, 31.45], [-2.8, 5.31, 31.53], [-4.74, 7.39, 6.75], [-6.63, 9.11, 6.96], [-4.73, 6.83, 9.23], [-2.84, 9.69, 9.44], [-4.73, 8.61, 12.27], [-2.84, 11.48, 12.54], [-0.95, 9.19, 14.77], [-2.84, 10.9, 15.03], [-4.73, 7.39, 17.72], [-6.62, 9.09, 17.99], [-4.73, 6.81, 20.22], [-2.84, 9.67, 20.49], [-4.73, 8.61, 23.17], [-2.84, 11.48, 23.44], [-0.95, 9.19, 25.67], [-2.84, 10.9, 25.94], [-4.73, 7.49, 28.66], [-6.61, 9.22, 28.96], [-4.73, 6.97, 31.16], [-2.83, 10.0, 31.25], [-4.74, 11.96, 6.75], [0.94, 4.54, 6.96], [-4.73, 11.4, 9.23], [-6.63, 9.69, 9.44], [2.84, 4.04, 12.27], [0.95, 2.34, 12.54], [-4.73, 9.19, 14.77], [0.95, 1.75, 15.03], [-4.73, 11.96, 17.72], [0.95, 4.52, 17.99], [-4.73, 11.38, 20.22], [-6.62, 9.67, 20.49], [2.84, 4.04, 23.17], [0.95, 2.34, 23.44], [-4.73, 9.19, 25.67], [0.95, 1.75, 25.94], [-4.78, 12.14, 28.6], [0.99, 4.69, 28.9], [-4.74, 11.54, 31.16], [-6.58, 9.7, 31.46], [-0.95, 2.82, 6.75], [-2.84, 4.54, 6.96], [-0.95, 2.26, 9.23], [0.94, 5.12, 9.44], [-0.95, 4.04, 12.27], [0.95, 6.91, 12.54], [2.84, 4.62, 14.77], [0.95, 6.33, 15.03], [-0.95, 2.82, 17.72], [-2.84, 4.52, 17.99], [-0.95, 2.23, 20.22], [0.95, 5.1, 20.49], [-0.95, 4.04, 23.17], [0.95, 6.91, 23.44], [2.84, 4.62, 25.67], [0.95, 6.33, 25.94], [-0.83, 3.15, 28.46], [-2.78, 4.69, 29.0], [-0.93, 2.18, 31.21], [0.84, 4.86, 32.14], [-5.8, 10.5, 54.56], [-4.85, 7.07, 54.6], [-1.35, 9.6, 54.69], [-4.58, 9.11, 54.69], [-3.9, 12.79, 52.99], [-2.96, 9.35, 53.24], [-3.34, 7.17, 53.08], [-2.58, 11.53, 53.08], [-5.8, 10.5, 51.55], [-4.85, 7.07, 51.5], [-1.5, 9.44, 51.54], [-4.41, 9.27, 51.54], [-3.9, 12.79, 49.92], [-2.96, 9.35, 49.92], [-3.4, 7.14, 49.92], [-2.52, 11.56, 49.92], [-5.79, 10.5, 48.3], [-4.85, 7.07, 48.3], [-1.5, 9.43, 48.3], [-4.42, 9.28, 48.3], [-3.9, 12.79, 46.68], [-2.96, 9.35, 46.68], [-3.4, 7.14, 46.68], [-2.52, 11.56, 46.68], [-5.79, 10.5, 45.06], [-4.85, 7.07, 45.06], [-1.5, 9.43, 45.06], [-4.42, 9.28, 45.06], [-3.9, 12.79, 43.44], [-2.96, 9.35, 43.44], [-3.4, 7.14, 43.45], [-2.52, 11.56, 43.44], [-5.79, 10.5, 41.83], [-4.85, 7.07, 41.83], [-1.5, 9.43, 41.83], [-4.42, 9.28, 41.83], [-3.9, 12.79, 40.21], [-2.96, 9.35, 40.21], [-3.4, 7.14, 40.21], [-2.52, 11.56, 40.21], [-5.79, 10.5, 38.59], [-4.85, 7.07, 38.59], [-1.5, 9.43, 38.59], [-4.42, 9.28, 38.59], [-3.9, 12.77, 36.98], [-2.97, 9.34, 36.97], [-3.41, 7.15, 36.99], [-2.53, 11.54, 37.01], [-5.81, 10.5, 35.41], [-4.9, 7.07, 35.29], [-1.46, 9.42, 35.39], [-4.47, 9.26, 35.38], [-4.01, 12.76, 33.81], [-2.95, 9.29, 33.82], [-3.23, 7.21, 33.99], [-2.75, 11.44, 33.98], [-0.12, 8.21, 54.56], [0.83, 4.78, 54.6], [0.55, 2.74, 54.69], [1.1, 6.83, 54.69], [-2.01, 5.93, 52.99], [-1.07, 2.5, 53.24], [2.34, 4.89, 53.08], [-0.69, 4.68, 53.08], [-0.12, 8.21, 51.55], [0.83, 4.78, 51.5], [0.39, 2.58, 51.54], [1.26, 6.98, 51.54], [-2.01, 5.93, 49.92], [-1.07, 2.5, 49.92], [2.28, 4.86, 49.92], [-0.63, 4.7, 49.92], [-0.12, 8.22, 48.3], [0.83, 4.78, 48.3], [0.39, 2.57, 48.3], [1.26, 6.99, 48.3], [-2.01, 5.93, 46.68], [-1.07, 2.5, 46.68], [2.28, 4.86, 46.68], [-0.63, 4.7, 46.68], [-0.12, 8.22, 45.06], [0.83, 4.78, 45.06], [0.39, 2.57, 45.06], [1.26, 6.99, 45.06], [-2.01, 5.93, 43.44], [-1.07, 2.5, 43.44], [2.28, 4.86, 43.45], [-0.63, 4.7, 43.44], [-0.12, 8.22, 41.83], [0.83, 4.78, 41.83], [0.39, 2.57, 41.83], [1.26, 6.99, 41.83], [-2.01, 5.93, 40.21], [-1.07, 2.5, 40.21], [2.28, 4.86, 40.21], [-0.63, 4.7, 40.21], [-0.12, 8.22, 38.59], [0.83, 4.78, 38.59], [0.39, 2.57, 38.59], [1.26, 6.99, 38.59], [-2.02, 5.94, 36.95], [-1.06, 2.5, 36.99], [2.3, 4.88, 36.99], [-0.63, 4.7, 36.97], [-0.09, 8.22, 35.44], [0.86, 4.78, 35.39], [0.4, 2.58, 35.36], [1.29, 7.01, 35.35], [-1.91, 5.95, 34.0], [-1.06, 2.55, 33.77], [2.18, 4.94, 33.7], [-0.53, 4.69, 33.75]], "relaxed_positions_A": [[-0.95, 7.39, 6.75], [-2.84, 9.11, 6.96], [-0.95, 6.83, 9.23], [-2.84, 5.12, 9.44], [-0.95, 8.61, 12.27], [-2.84, 6.91, 12.54], [-0.95, 4.62, 14.77], [-2.84, 6.33, 15.03], [-0.95, 7.39, 17.72], [-2.84, 9.09, 17.99], [-0.95, 6.81, 20.22], [-2.84, 5.1, 20.49], [-0.95, 8.61, 23.17], [-2.84, 6.91, 23.44], [-0.95, 4.62, 25.67], [-2.84, 6.33, 25.94], [-0.76, 7.39, 28.94], [-2.76, 9.13, 28.97], [-0.86, 6.98, 31.43], [-2.78, 5.33, 31.52], [-4.74, 7.39, 6.75], [-6.63, 9.11, 6.96], [-4.73, 6.83, 9.23], [-2.84, 9.69, 9.44], [-4.73, 8.61, 12.27], [-2.84, 11.48, 12.54], [-0.95, 9.19, 14.77], [-2.84, 10.9, 15.03], [-4.73, 7.39, 17.72], [-6.62, 9.09, 17.99], [-4.73, 6.81, 20.22], [-2.84, 9.67, 20.49], [-4.73, 8.61, 23.17], [-2.84, 11.48, 23.44], [-0.95, 9.19, 25.67], [-2.84, 10.9, 25.94], [-4.73, 7.5, 28.64], [-6.63, 9.2, 28.95], [-4.71, 6.99, 31.13], [-2.82, 10.02, 31.25], [-4.74, 11.96, 6.75], [0.94, 4.54, 6.96], [-4.73, 11.4, 9.23], [-6.63, 9.69, 9.44], [2.84, 4.04, 12.27], [0.95, 2.34, 12.54], [-4.73, 9.19, 14.77], [0.95, 1.75, 15.03], [-4.73, 11.96, 17.72], [0.95, 4.52, 17.99], [-4.73, 11.38, 20.22], [-6.62, 9.67, 20.49], [2.84, 4.04, 23.17], [0.95, 2.34, 23.44], [-4.73, 9.19, 25.67], [0.95, 1.75, 25.94], [-4.78, 12.13, 28.57], [1.0, 4.7, 28.85], [-4.75, 11.53, 31.12], [-6.59, 9.66, 31.47], [-0.95, 2.82, 6.75], [-2.84, 4.54, 6.96], [-0.95, 2.26, 9.23], [0.94, 5.12, 9.44], [-0.95, 4.04, 12.27], [0.95, 6.91, 12.54], [2.84, 4.62, 14.77], [0.95, 6.33, 15.03], [-0.95, 2.82, 17.72], [-2.84, 4.52, 17.99], [-0.95, 2.23, 20.22], [0.95, 5.1, 20.49], [-0.95, 4.04, 23.17], [0.95, 6.91, 23.44], [2.84, 4.62, 25.67], [0.95, 6.33, 25.94], [-0.83, 3.16, 28.44], [-2.77, 4.68, 28.97], [-0.94, 2.16, 31.22], [0.84, 4.81, 32.16], [-5.8, 10.5, 54.56], [-4.86, 7.07, 54.6], [-1.35, 9.6, 54.69], [-4.58, 9.11, 54.69], [-3.91, 12.78, 52.99], [-2.97, 9.35, 53.24], [-3.35, 7.17, 53.08], [-2.59, 11.53, 53.08], [-5.8, 10.5, 51.55], [-4.86, 7.07, 51.5], [-1.51, 9.44, 51.54], [-4.42, 9.27, 51.54], [-3.91, 12.79, 49.92], [-2.97, 9.35, 49.92], [-3.4, 7.14, 49.92], [-2.53, 11.56, 49.92], [-5.8, 10.5, 48.3], [-4.86, 7.07, 48.3], [-1.51, 9.43, 48.3], [-4.42, 9.27, 48.3], [-3.91, 12.79, 46.68], [-2.97, 9.35, 46.68], [-3.4, 7.14, 46.68], [-2.53, 11.56, 46.68], [-5.8, 10.5, 45.06], [-4.86, 7.07, 45.06], [-1.51, 9.43, 45.06], [-4.42, 9.27, 45.06], [-3.91, 12.79, 43.44], [-2.97, 9.35, 43.44], [-3.4, 7.14, 43.44], [-2.53, 11.56, 43.44], [-5.8, 10.5, 41.83], [-4.86, 7.07, 41.82], [-1.51, 9.43, 41.83], [-4.42, 9.27, 41.83], [-3.91, 12.79, 40.21], [-2.97, 9.35, 40.21], [-3.4, 7.14, 40.21], [-2.53, 11.56, 40.21], [-5.8, 10.5, 38.59], [-4.86, 7.07, 38.59], [-1.51, 9.43, 38.59], [-4.42, 9.27, 38.59], [-3.91, 12.77, 36.97], [-2.97, 9.34, 36.97], [-3.42, 7.15, 36.98], [-2.54, 11.54, 37.0], [-5.82, 10.49, 35.39], [-4.9, 7.07, 35.29], [-1.47, 9.42, 35.38], [-4.47, 9.26, 35.36], [-4.01, 12.76, 33.8], [-2.95, 9.3, 33.82], [-3.25, 7.2, 33.97], [-2.74, 11.45, 33.94], [-0.13, 8.21, 54.56], [0.82, 4.78, 54.6], [0.54, 2.74, 54.69], [1.09, 6.83, 54.69], [-2.02, 5.93, 52.99], [-1.07, 2.5, 53.24], [2.33, 4.89, 53.08], [-0.69, 4.68, 53.08], [-0.12, 8.21, 51.55], [0.82, 4.78, 51.5], [0.38, 2.58, 51.54], [1.26, 6.98, 51.54], [-2.02, 5.93, 49.92], [-1.07, 2.49, 49.92], [2.28, 4.86, 49.92], [-0.64, 4.7, 49.92], [-0.12, 8.21, 48.3], [0.82, 4.78, 48.3], [0.38, 2.57, 48.3], [1.26, 6.99, 48.3], [-2.02, 5.93, 46.68], [-1.07, 2.49, 46.68], [2.28, 4.86, 46.68], [-0.64, 4.7, 46.68], [-0.12, 8.21, 45.06], [0.82, 4.78, 45.06], [0.38, 2.57, 45.06], [1.26, 6.99, 45.06], [-2.02, 5.93, 43.44], [-1.07, 2.49, 43.44], [2.28, 4.86, 43.44], [-0.64, 4.7, 43.44], [-0.12, 8.21, 41.83], [0.82, 4.78, 41.82], [0.38, 2.57, 41.83], [1.26, 6.99, 41.83], [-2.02, 5.93, 40.21], [-1.07, 2.49, 40.21], [2.28, 4.86, 40.21], [-0.64, 4.7, 40.21], [-0.12, 8.21, 38.59], [0.82, 4.78, 38.59], [0.38, 2.57, 38.59], [1.26, 6.99, 38.59], [-2.03, 5.93, 36.95], [-1.07, 2.5, 36.99], [2.29, 4.88, 36.98], [-0.64, 4.7, 36.96], [-0.09, 8.22, 35.41], [0.84, 4.78, 35.4], [0.39, 2.58, 35.35], [1.29, 7.01, 35.33], [-1.95, 5.94, 33.95], [-1.05, 2.53, 33.78], [2.17, 4.9, 33.71], [-0.54, 4.69, 33.74]], "largest_force_eV_per_A": 0.078}, "notes_on_the_results": {"warnings": ["The calculated cell of GeSe differs in shape from its measured one by over 5%, so the fit and the strains may not be the real crystal's."]}, "run_times": ["structure search with the learned potential PET-MAD and D3 (192 atoms): 261 s on 16 vCPUs (AMD EPYC).", "r²SCAN+rVV10 potentials and edges of a bulk crystal in our DFT code, 2 runs (4 to 8 atoms): 5 to 7 s each on 16 vCPUs (AMD EPYC).", "HSE06 band edges of a bulk crystal in our DFT code, 2 runs (4 to 8 atoms): 9 to 10 s each on 16 vCPUs (AMD EPYC).", "r²SCAN+rVV10 relaxation of a slab in our DFT code, 3 runs (80 to 192 atoms): 195 to 832 s each on 16 vCPUs (Intel Xeon).", "r²SCAN+rVV10 single point of a slab in our DFT code, 3 runs (80 to 192 atoms): 58 to 377 s each on 16 vCPUs (AMD EPYC, Intel Xeon)."]}